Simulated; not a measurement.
{"formula": "BiF5", "space_group": "I4/m", "property": "point defect", "of": {"defect": "Hf on Bi's site"}, "method": {"name": "r²SCAN+rVV10 supercell at one k-point, searched from several starting structures in PBEsol, relaxed in VASP, given its energies by single points in our DFT code, corrected for its size, and set against HSE06's band edges", "program": "VASP 6.6.1 for the supercells' structures, with our DFT code for their energies, our DFT code for the band edges and the permittivity, and pydefect 0.10.1 for the correction", "known_error": "Twenty-four acceptors' levels were 0.26 eV from measured ones on average, and mostly too deep; formation energies were 0.5 eV off for Schottky and Frenkel pairs, nearly all in halides, and a like calculation of neutral oxygen vacancies was 0.8 eV off. All those tests but the oxygen vacancies' had VASP's energies for the supercells, and not our DFT code's. The cells weren't relaxed again in our DFT code, which would usually change the energies only slightly. A capture's relaxation and emission peak are more sensitive to that."}, "notes": ["Charges from +3 to −1 were calculated, in a supercell of 60 atoms whose images lie 9.9 Å apart. There, at one mean-value k-point, away from Γ, VASP relaxed 15 defect structures with PBEsol, and then, with r²SCAN+rVV10, the best at each charge that the defect held. A relaxation stops, often at its first step in the second functional, once it is predicted to gain under 4 meV more in the first or 8 meV in the second, and that gain is counted. One that runs out of steps may have up to 50 meV left. The size correction (after Kumagai and Oba) uses a static permittivity of 4.3 to 12.9 by axis.", "Where Hf has a partly filled d or f shell, its levels are less sure, since r²SCAN misplaces such a shell.", "Spin–orbit coupling is left out, though it is strong in the 5d shell of Hf, so any level or spin that involves that shell is less sure.", "The remaining notes are on the crystal's structure and ground state.", "The gap of a halide in r²SCAN+rVV10 is typically 25 to 35% too narrow, by our tests."], "caution": "Some of these results are doubtful; see the notes after them.", "values": {"host_band_gap_eV": 4.11, "stable_charges": [1, 0, -1], "transition_levels": [{"charges": "+1/0", "above_valence_band_eV": 1.09, "below_conduction_band_eV": 3.03}, {"charges": "0/-1", "above_valence_band_eV": 2.73, "below_conduction_band_eV": 1.38}], "formation_energy_with_fermi_level_at_valence_band_top_eV": {"+1": null, "0": 2.1, "-1": 4.83}, "formation_energy_with_fermi_level_in_mid_gap_eV": 2.1, "growth_for_these_energies": {"chemical_potentials_from_elements_at_0_K_eV": {"Hf": -18.2, "Bi": -8.89}, "in_equilibrium_with": ["solid BiF₃ from the Materials Project", "solid HfF₄ (structure by analogy)"]}, "unpaired_electrons": {"+1": null, "0": 1, "-1": 0}, "capture_of_a_carrier": {"charge_before": -1, "captures": "hole", "zero_phonon_line_eV": 2.73, "relaxation_energy_eV": null, "mean_phonon_energy_meV": null, "huang_rhys_factor": null, "classical_barrier_to_nonradiative_capture_eV": null, "emission_peak_if_radiative_eV": null, "emission_width_at_300_K_eV": null}}, "structure": {"cell": {"a": 6.29, "c": 4.26}, "sites": [["Bi", "2a", 0, 0, 0], ["F", "2b", 0, 0, 0.5], ["F", "8h", 0.1019, 0.2955, 0]], "relaxed_in": "r²SCAN+rVV10", "starting_structure": "a measured one from the Crystallography Open Database"}, "ground_state": {"method": "r²SCAN+rVV10", "program": "our DFT code", "energy_above_hull_meV_per_atom": 0, "magnetic_order": "none"}, "notes_on_the_results": {"notes": ["Aligned by the mean electrostatic potential, HSE06's valence-band top lies 1.08 eV below r²SCAN+rVV10's, and its conduction-band bottom 0.39 eV above r²SCAN+rVV10's, whose gap is 2.65 eV with the supercell's settings. These values leave out spin–orbit coupling, which widens the ground state's gap by 0.04 eV. Unless it is said below, a deep level stays put while those edges move, so its depth changes by that edge's shift.", "The formation energies and levels are from single points in our DFT code with r²SCAN+rVV10, at the same k-point, on the structures that VASP relaxed: the perfect cell's and the defect's at charges of +1, 0 and −1. The elements' energies are our DFT code's too, as the chemical potentials are. The structures, the spins, the orbitals that decide which states count and the relaxation that follows a capture are VASP's. So are r²SCAN's own gap and band edges above, and the energy by which the perfect crystal traps a carrier, which therefore compares only roughly with the energies here.", "At a charge of −1, it has 6 F at 1.96 to 2.11 Å, where Bi had 6 F at 1.97 to 2.13 Å. At a charge of 0, with one unpaired electron and 95% of the atoms' spin on two F, it has 6 F at 1.88 to 2.07 Å, where Bi had 6 F at 1.97 to 2.13 Å, and lies 0.4 Å off the site. At a charge of +1, it has 6 F at 1.88 to 2.27 Å, where Bi had 6 F at 1.97 to 2.13 Å (of which 2 F are now 2.52 to 2.56 Å away), and lies 1.1 Å off the site, and 4 F atoms have moved 0.6 to 0.8 Å off their sites, and two F have formed a bond of 1.44 Å.", "By these energies the crystal can't form from F₂ at 1000 K and 1 bar (−1.09 eV for F), so the growth that needs the least of that gas is taken, whether or not it is the best.", "At a charge of −1 the defect can capture a hole from the valence-band top, which frees 2.73 eV. The energy that the atoms then give to phonons is uncertain, since before they move the captured carrier may lie partly in a band, so it isn't given, and nor is what follows from it. Any error in HSE06's gap passes into these energies. Transitions within Hf's own d or f shells weren't calculated. The hole is taken from its band's edge, though by this method it first traps itself in this crystal, by 1.24 eV, which would lower the zero-phonon line by as much.", "By this method, the last hole at a charge of +1 is bound hardly more deeply, if at all, than one that traps itself in the perfect crystal, which gains 1.24 eV with its self-interaction avoided. So it may belong or pass to the host, and that charge may not be stable. This Hf has no valence electron left to give once the defect's charge is −1, so at +1 the further holes are on the host's atoms. Only the nearest neighbours are listed, so longer bonds may be left out. In such a compound of Bi, HSE06's gap may be too wide as well as too narrow, and the levels' depths err with it. The edges' error also passes into the formation energies of charged states, and of those with a shallow or localised carrier.", "With two or more holes, this defect may have a lower structure than the search found, since the atoms around it can then bond or move in more ways than were tried. So the values that this is likeliest to change aren't given, and the others are for the structures that were found.", "The remaining notes are on the crystal's structure and ground state.", "Its volume ends 8% smaller than in the measured structure from which it began. The calculation leaves out thermal and zero-point expansion.", "Learned potentials relaxed some other structures of this formula and put them higher, and DFT didn't calculate them, so one may still be lower."]}, "run_times": {"this_property": ["Our DFT code, r²SCAN single point, 2 runs (6 atoms): 6 s (108 k-points) and 7 s (500 k-points) on 4 vCPUs (AMD EPYC).", "Our DFT code, r²SCAN single point with band energies, 3 runs (6 atoms): from 6 s (108 k-points, bands at 16 k-points) to 7 s (7×7×7 k-mesh, bands at 4 k-points) on 4 vCPUs (AMD EPYC), summing to 20 s.", "Our DFT code, HSE06 single point with band energies (6 atoms, 6×6×6 k-mesh, bands at 1 k-point): 26 s on 16 vCPUs (AMD EPYC).", "Our DFT code, r²SCAN DFPT Γ-point phonons, permittivity and Born charges with their ground state (6 atoms, 108 k-points, further k-points of its own for the field's response): 26 s on 4 vCPUs (AMD EPYC).", "pydefect, finite-size charge corrections, 15 runs: 2 to 4 s each on 4 vCPUs (AMD EPYC), summing to 44 s.", "Our DFT code, r²SCAN+rVV10 single point, 4 runs (60 atoms, 1 k-point): from 12 s (charged cell) to 72 s (spin-polarised) on 4 vCPUs (Intel Xeon), summing to 2.7 min.", "Our DFT code, r²SCAN+rVV10 single point with band energies (6 atoms, 7×7×7 k-mesh, bands at 4 k-points): 12 s on 4 vCPUs (Intel Xeon).", "Its runs, timed or not, include those on the perfect crystal, and any on an element, but not those behind its hull of competing phases."]}}